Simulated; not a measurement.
{"property": "formation energy and charge levels of a defect in a 2D semiconductor or insulator", "host": "monolayer WS₂ (2H) under 2% biaxial tension", "formula": "WS2", "defect": "Zr on a site of W", "symbol": "Zr_W", "series": ["Atoms on a site of W, in monolayer WS₂ under 2% biaxial tension, with what is put in changing", "Zr_W in monolayer WS₂, with the biaxial strain changing"], "method": "Plane-wave PAW DFT in our DFT code, on a free-standing monolayer that repeats only in its plane, with no symmetry and no vibrations. r²SCAN+rVV10 made 56 rough relaxations in a cell of 48 sites at one k-point, from different sites, remade bonds, random moves and net spins, and from the lowest neutral shapes among 120 relaxations in a learned potential. The search had no starts from the learned potential PET-MAD. In 3,051 other cases its starts gave a neutral form over 0.1 eV (4% of a typical gap) below the other first starts' in 1.0%, and such a form of another defect in 2.4%. That test covered only neutral states. r²SCAN+rVV10 relaxed the lowest few at each charge in the main cell of 108 sites at Γ, and HSE06, which has no dispersion here, relaxed the lowest few of those, and each charge's shape at the next. r²SCAN+rVV10 also tried HSE06's lowest. rev-vdW-DF2 relaxed only r²SCAN+rVV10's lowest, or failing that HSE06's. Each of these three functionals has its own lattice, which is strained and held. Forces were brought under 0.025 eV/Å. The charges from −2 to +2 were tried. The screened hybrid is a single point on HSE06's structure. It is r²SCAN with a share of exact exchange that follows the sheet's calculated screening, from 6% at short range to 100% at long range. Spin–orbit coupling is only in the values that name it, which are single points with any moment along the normal. Each listed charge's lowest state in the main cell was tested by our DFT code's search for lower electronic states. A charged cell is corrected to a lone defect by our own form of the dielectric-slab correction (after Komsa and others, Phys. Rev. X 4, 031044), with r²SCAN+rVV10's static polarisabilities and the far atoms' potentials.", "lab_check_and_known_error": "This kind missed its lab check for levels, sites and ionisation energies, and passed it for the type of doping. The levels were measured by tunnelling in Mo and W dichalcogenides on substrates, while these sheets are free, and are themselves uncertain by 0.1 to 0.35 eV. With spin–orbit shifts added, HSE06's one-electron levels missed 21 measured depths by 0.30 eV on average (14% of the gap, against a mark of 10%), mostly by being shallower, and ordered 87% of clearly different pairs rightly. Its charge transition levels missed 12 by 0.29 eV (15%), the screened hybrid's by 0.27 (14%), and both ordered only 55% rightly. HSE06 had the measured type of doping in 24 of 26 cases, and the site, shape or spin in 10 of 14, some of them measured on thicker crystals, and two hosts' ionisation energies missed by 3% on average. Before doubtful measurements were set aside those were 25 of 29, 10 of 15 and, for three hosts, 6%. No formation energy was checked against a measurement. In r²SCAN+rVV10, and mostly in Mo and W dichalcogenides, a cell about twice as large moved formation energies and levels by 0.02 eV on average (under 1% of the mean energy or gap), though a shallow carrier's can move by 0.2. In that functional VASP repeated 49 formation energies to 0.02 eV on average (0.7% of their mean size), and 99 levels to under 0.01 eV (0.3% of the gap). In 59 cases from across this kind, a search with three times the starts found an HSE06 state that was over 0.1 eV lower (4% of a typical gap) at 10 of 195 charges, by up to 0.85 eV, though at none in a Mo or W dichalcogenide.", "definitions": "A defect counts as named while its guests stay near their sites and no other atom leaves its own by most of a bond. Other defects of the same atoms, such as swaps, weren't searched in full. Charge transition levels are thermodynamic, between the lowest shapes and spins found at each charge, and include the weakly screened energy of charging a sheet in vacuum. Of the band gaps, only the screened hybrid's and G₀W₀'s have that energy too, so a level just beyond another method's edge (a negative depth) can be inside a free sheet's gap. The screened hybrid's depths can be a few tenths of an eV too large, as its gap is mostly wider than G₀W₀'s and lacks spin–orbit coupling. A substrate or a dielectric would narrow the gap, and make donors and acceptors shallower. A carrier spreads over the cell if its mean weight on the outer half of the atoms is over 60% of that on all. A charge that is only such a carrier isn't counted, and a method that doesn't hold a charge has no value for its levels. A defect that is positive at mid-gap acts as a donor, and one that is negative as an acceptor, while a neutral one may still be a deep trap. There two charges are given where a level lies within 0.1 eV, and a neutral defect's spread carrier counts as given up. The screening length is 2π times the in-plane polarisability. One-electron levels are Kohn–Sham eigenvalues above that method's valence band, aligned by the far atoms with no charge correction. They're among the ten bands on either side of the last filled one, less those that spread over the cell. Without spin or spin–orbit coupling each holds two electrons. HSE06's solid reservoirs have r²SCAN+rVV10's cells, which are scaled to its own minimum unless they hold layers, chains or molecules. In a limit that is rich in one of the host's elements, the monolayer sets the other's, and no further compound is considered. A method in which the monolayer is unstable against its elements has no such limits. Heights count from the bent sheet, and nearest atoms are in Å from the defect's middle, with z along the normal. Moments are Hirshfeld's. A small v is a vacancy.", "notes": ["At the charge +2, HSE06 didn't hold a further hole at the defect.", "At the charge +1, r²SCAN+rVV10's lowest state spreads a carrier over the cell, and the one that would count has an excited spin, higher than HSE06's, so that method's values and those of the runs that start from it are left out.", "In the screened hybrid the charge +1 is stable over less than 0.15 eV, which is within the method's error.", "In HSE06 the charge -2 is stable over less than 0.15 eV, which is within the method's error."], "host_values": {"lattice_constants_Å": {"HSE06": [3.222], "r²SCAN+rVV10": [3.233], "rev-vdW-DF2": [3.237]}, "bonds_in_HSE06_Å": {"W–S": [2.41]}, "band_gap_eV": {"HSE06": 1.87, "screened hybrid": 2.42, "r²SCAN+rVV10": 1.47, "rev-vdW-DF2": 1.45, "r²SCAN+rVV10 with spin–orbit coupling": 1.43}, "valence_band_from_the_vacuum_eV": {"HSE06": -6.02, "screened hybrid": -6.32, "r²SCAN+rVV10": -5.82, "rev-vdW-DF2": -5.87, "r²SCAN+rVV10 with spin–orbit coupling": -5.79}, "static_screening_length_in_r²SCAN+rVV10_Å": 39.2, "formation_energy_eV_per_formula_unit": {"HSE06": -2.7, "r²SCAN+rVV10": -2.51, "rev-vdW-DF2": -2.45}}, "formation_energy_when_neutral_eV": {"from hcp Zr and bcc W": {"HSE06": -1.09, "r²SCAN+rVV10": -1.38, "rev-vdW-DF2": -1.11}, "on the two limits": "They are lower bounds, since a guest's own compounds with the host's elements may form first, which can raise them by several eV.", "W-rich, with Zr from hcp Zr": {"HSE06": -1.09, "r²SCAN+rVV10": -1.38, "rev-vdW-DF2": -1.11}, "S-rich, with Zr from hcp Zr": {"HSE06": -3.79, "r²SCAN+rVV10": -3.88, "rev-vdW-DF2": -3.56}}, "charge_with_the_Fermi_level_at_mid_gap": {"HSE06": "-1", "screened hybrid": "-1"}, "charges_stable_within_the_gap": {"HSE06": [0, -1, -2], "screened hybrid": [1, 0, -1, -2]}, "charge_transition_levels": [{"transition": "(+1/0)", "from_the_vacuum_eV": {"HSE06": -6.31, "screened hybrid": -6.31}, "above_the_valence_band_eV": {"HSE06": -0.28, "screened hybrid": 0.01}, "below_the_conduction_band_eV": {"HSE06": 2.16, "screened hybrid": 2.41}}, {"transition": "(0/-1)", "from_the_vacuum_eV": {"HSE06": -5.26, "screened hybrid": -5.26, "r²SCAN+rVV10": -5.18, "rev-vdW-DF2": -5.22, "r²SCAN+rVV10 with spin–orbit coupling": -5.17}, "above_the_valence_band_eV": {"HSE06": 0.76, "screened hybrid": 1.06, "r²SCAN+rVV10": 0.63, "rev-vdW-DF2": 0.64, "r²SCAN+rVV10 with spin–orbit coupling": 0.62}, "below_the_conduction_band_eV": {"HSE06": 1.11, "screened hybrid": 1.36, "r²SCAN+rVV10": 0.84, "rev-vdW-DF2": 0.81, "r²SCAN+rVV10 with spin–orbit coupling": 0.8}}, {"transition": "(-1/-2)", "from_the_vacuum_eV": {"HSE06": -4.22, "screened hybrid": -4.21, "r²SCAN+rVV10": -4.16, "rev-vdW-DF2": -4.23, "r²SCAN+rVV10 with spin–orbit coupling": -4.16}, "above_the_valence_band_eV": {"HSE06": 1.81, "screened hybrid": 2.11, "r²SCAN+rVV10": 1.65, "rev-vdW-DF2": 1.63, "r²SCAN+rVV10 with spin–orbit coupling": 1.64}, "below_the_conduction_band_eV": {"HSE06": 0.07, "screened hybrid": 0.31, "r²SCAN+rVV10": -0.18, "rev-vdW-DF2": -0.18, "r²SCAN+rVV10 with spin–orbit coupling": -0.21}}], "agreement_of_the_methods": "HSE06, r²SCAN+rVV10 and rev-vdW-DF2 agree on the sign of the formation energy from the elements, and span 0.29 eV, or 21% of the largest. HSE06 and screened hybrid agree on its charge at mid-gap. From the vacuum, the 2 functionals' (+1/0) levels span 0.00 eV, or 0% of HSE06's gap. From the vacuum, the 4 functionals' (0/-1) levels span 0.08 eV, or 4% of HSE06's gap. From the vacuum, the 4 functionals' (-1/-2) levels span 0.07 eV, or 4% of HSE06's gap.", "states": [{"charge": 1, "method": "HSE06", "net_spin_μB": 1, "structure": "One Zr lies on a site of W, with 6 S at 2.54 Å and 6 W at 3.31 Å.", "largest_moments_μB": ["W 0.23", "W 0.23", "W 0.21", "W 0.21", "W -0.18", "W -0.18", "Zr 0.11"], "Bader_charges_e": ["Zr +1.97"], "one_electron_levels_in_the_gap_eV": {"HSE06": ["0.43: up, empty, 50% on W, 39% on S, 11% on Zr", "0.24: down, empty, 61% on W, 31% on S, 8% on Zr", "0.60: down, empty, 49% on W, 39% on S, 13% on Zr"]}, "charge_correction_eV": 0.73, "nearest_atoms": ["Zr 0.00 0.00 0.00", "S 0.00 2.01 1.54", "S -1.74 -1.01 1.54", "S 1.74 -1.00 1.54", "S 1.74 -1.01 -1.55", "S -1.75 -1.01 -1.55", "S 0.00 2.01 -1.55", "W -1.63 2.88 0.00", "W -3.31 -0.03 0.00", "W 1.61 2.89 0.00", "W -1.70 -2.84 0.00", "W 1.70 -2.86 0.00", "W 3.32 -0.04 0.00"], "next_states_found": [{"higher_by_eV": {"HSE06": 0.11}, "net_spin_μB": 3, "structure": "One Zr lies on a site of W, with 6 S at 2.54 Å and 6 W at 3.32 Å."}]}, {"charge": 0, "method": "HSE06", "net_spin_μB": 0, "structure": "One Zr lies on a site of W, with 6 S at 2.54 Å and 6 W at 3.30 Å.", "Bader_charges_e": ["Zr +1.94"], "one_electron_levels_in_the_gap_eV": {"HSE06": ["0.53: empty, 48% on W, 41% on S, 12% on Zr"], "r²SCAN+rVV10 with spin–orbit coupling": ["0.26 (×2): empty"]}, "nearest_atoms": ["Zr 0.00 0.00 0.01", "S -1.74 -1.01 -1.53", "S 0.00 2.01 -1.53", "S 1.74 -1.01 -1.53", "S 1.75 -1.01 1.55", "S 0.00 2.02 1.55", "S -1.75 -1.01 1.55", "W 1.62 2.87 0.01", "W 3.30 -0.03 0.01", "W -1.68 -2.84 0.01", "W 1.67 -2.84 0.01", "W -3.30 -0.03 0.00", "W -1.62 2.87 0.01"], "next_states_found": [{"higher_by_eV": {"HSE06": 0.15}, "net_spin_μB": 2, "structure": "One Zr lies on a site of W, with 6 S at 2.53 (×4) and 2.55 (×2) Å and 6 W at 3.26 (×2), 3.30 (×2) and 3.34 (×2) Å."}]}, {"charge": -1, "method": "HSE06", "net_spin_μB": 1, "structure": "One Zr lies on a site of W, with 6 S at 2.54 Å and 6 W at 3.29 Å.", "largest_moments_μB": ["Zr 0.13", "W 0.10", "W 0.10", "W 0.10", "W 0.10", "W 0.09", "W 0.09"], "Bader_charges_e": ["Zr +1.92"], "one_electron_levels_in_the_gap_eV": {"HSE06": ["0.26: up, filled, 48% on W, 41% on S, 11% on Zr", "0.10 (×2): down, filled, 62% on W, 30% on S, 7% on Zr", "0.82: down, empty, 48% on W, 41% on S, 11% on Zr"], "r²SCAN+rVV10 with spin–orbit coupling": ["0.19: filled", "0.25: filled", "0.49: empty"]}, "charge_correction_eV": 0.76, "nearest_atoms": ["Zr 0.00 0.00 0.00", "S 1.73 -1.00 1.56", "S 0.00 2.00 -1.56", "S 1.73 -1.00 -1.56", "S -1.73 -1.00 -1.56", "S 0.00 2.00 1.56", "S -1.74 -1.00 1.56", "W 1.66 -2.84 0.00", "W 3.29 -0.02 0.00", "W 1.62 2.86 0.00", "W -1.66 -2.83 0.00", "W -1.63 2.86 0.00", "W -3.29 -0.02 0.00"]}, {"charge": -2, "method": "HSE06", "net_spin_μB": 0, "structure": "One Zr lies on a site of W, with 6 S at 2.53 Å and 6 W at 3.27 Å.", "Bader_charges_e": ["Zr +1.91"], "one_electron_levels_in_the_gap_eV": {"HSE06": ["0.15 (×2): filled, 62% on W, 31% on S, 6% on Zr", "0.54: filled, 48% on W, 41% on S, 11% on Zr"], "r²SCAN+rVV10 with spin–orbit coupling": ["0.28 (×2): filled", "0.52 (×2): filled"]}, "charge_correction_eV": 3.07, "nearest_atoms": ["Zr 0.00 0.00 0.00", "S 0.00 1.98 -1.57", "S -1.71 -0.99 -1.57", "S 0.00 1.98 1.58", "S 1.71 -0.99 1.58", "S 1.71 -0.99 -1.57", "S -1.71 -0.99 1.58", "W 1.65 -2.83 0.00", "W 1.63 2.84 0.00", "W -3.27 -0.01 0.00", "W -1.63 2.84 0.00", "W 3.27 -0.01 0.00", "W -1.65 -2.83 0.00"]}], "run_times": ["r²SCAN+rVV10 single point in our DFT code (48 atoms): 14 s on 4 vCPUs (AMD EPYC).", "r²SCAN+rVV10 rough relaxations of the search, up to eight in turn, in our DFT code, 14 runs (48 atoms): 52 to 1,087 s each on 4 vCPUs (AMD EPYC 9755).", "relaxations with a learned potential, and not DFT (48 atoms): 2 s on one shared H100.", "r²SCAN+rVV10 single point in our DFT code, 6 runs (108 atoms): 24 to 97 s each on 16 vCPUs (AMD EPYC, AMD EPYC 9755, Intel Xeon 6975P-C).", "r²SCAN+rVV10 relaxation in our DFT code, 7 runs (108 atoms): 67 to 260 s each on 16 vCPUs (AMD EPYC 9755, Intel Xeon 6975P-C).", "HSE06 single point in our DFT code (108 atoms): 12 s on one H200.", "HSE06 relaxation in our DFT code, 8 runs (108 atoms): 11 to 37 s each on one H100.", "HSE06 search for a lower electronic state in our DFT code, 4 runs (108 atoms): 33 to 53 s each on one H100.", "r²SCAN+rVV10 search for a lower electronic state in our DFT code, 4 runs (108 atoms): 308 to 444 s each on 16 vCPUs (AMD EPYC 9755, Intel Xeon 6975P-C).", "screened hybrid single point in our DFT code (108 atoms): 218 s on 32 vCPUs (AMD EPYC).", "screened hybrid single point with a search for a lower electronic state in our DFT code, 4 runs (108 atoms): 41 to 102 s each on one H100.", "rev-vdW-DF2 single point in our DFT code (108 atoms): 20 s on 16 vCPUs (AMD EPYC).", "rev-vdW-DF2 relaxation with a search for a lower electronic state in our DFT code, 4 runs (108 atoms): 69 to 311 s each on 16 vCPUs (AMD EPYC 9755, Intel Xeon 6975P-C, Intel Xeon Platinum 8259CL).", "r²SCAN+rVV10 spin–orbit single point in our DFT code (108 atoms): 127 s on 32 vCPUs (Intel Xeon).", "r²SCAN+rVV10 spin–orbit single point with a search for a lower electronic state in our DFT code, 4 runs (108 atoms): 15 to 32 s each on one H100."]}